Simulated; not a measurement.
{"formula": "ZnAs2", "space_group": "P4_32_12", "property": "refractive index and optical absorption", "method": {"name": "r²SCAN by independent particles, moved to HSE06's gap, without excitons, local fields, phonons or spin–orbit coupling", "program": "dft", "known_error": "In our tests on 54 crystals with direct gaps over 1.2 eV, it missed the refractive index measured below the gap by 3% on average, while Abbe numbers were about a quarter too high, and absorption near the edge was often only half the measured."}, "notes": ["The onsets share the error of HSE06's gap. In our tests on 150 semiconductors to which it gave 1 to 4 eV, HSE06 missed the measured gap by 0.3 eV on average, and was up to about 1 eV too narrow in ionic ones.", "The remaining notes are on the crystal's structure and ground state.", "The gap in r²SCAN is typically 20 to 30% too narrow, by our tests."], "caution": "Some of these results are doubtful; see the notes after them.", "structure": {"cell": {"a": 5.378, "c": 19.338}, "sites": [["Zn", "8b", 0.14, 0.3498, 0.1983], ["As", "8b", 0.004, 0.9796, 0.8736], ["As", "8b", 0.1728, 0.6886, 0.4455]], "relaxed_in": "r²SCAN", "starting_structure": "a guess, made by putting other elements into another crystal's structure, and relaxing or resizing it with learned potentials"}, "values": {"refractive_index_at_long_wavelengths": 3.19, "electronic_permittivity": 10.2, "refractive_index_at_589_nm": 3.94, "refractive_index_at_589_nm_by_polarisation": {"across c": 4.03, "along c": 3.75}, "birefringence_at_long_wavelengths": 0.07, "birefringence_at_589_nm": 0.286, "abbe_number": null, "onset_of_direct_absorption_at_1_per_μm_eV": 1.93, "onset_above_band_gap_eV": 0.2, "onset_of_direct_absorption_at_10_per_μm_eV": 2.27, "direct_absorption_at_589_nm_per_μm": 1.8, "efficiency_of_an_ideal_solar_cell_0.5_μm_thick_by_direct_absorption_percent": 21.9}, "ground_state": {"method": "r²SCAN", "program": "dft", "energy_above_hull_meV_per_atom": 0, "magnetic_order": "none"}, "notes_on_the_results": {"notes": ["Every transition is moved up by 0.44 eV, which makes the least direct gap 1.80 eV, as in HSE06. The band gap in HSE06 is 1.73 eV, and without phonons nothing is absorbed between the two.", "The transition across r²SCAN's least direct gap, at M, is allowed: its Kane energy 2|p|²/m is 2.28 eV, as a mean over polarisations (0.00 across c and 6.8 along c). Several states lie at each end, and the Kane energy is summed over those at one end.", "Some polarisation reaches 1 per μm at 1.82 eV, and at 2.13 eV all of them do, a spread of 0.31 eV. By axis, it is first reached at 2.13 eV across c and 1.82 eV along c.", "Up to 9 eV, the mean ε₂, smoothed, has peaks of 13 at 3.3 eV and 14 at 4.3 eV.", "Light of 589 nm lies above the direct gap, so the index there is the real part of a complex one, which we haven't tested and which can change fast with the wavelength. The mean index rises by 0.4666 from 656 to 486 nm, for an Abbe number of 6.3, which doesn't count, since the crystal absorbs at or near those wavelengths.", "Sunlight (AM1.5G) offers 21.6 mA/cm² above the band gap of 1.73 eV, of which a film 500 nm thick on a mirror, with no reflection at its front, absorbs 16.7 by direct transitions. With only the radiative loss of a perfect absorber with that gap, a film's efficiency would be 21.9%."]}, "run_times": {"this_property": ["HSE06 single point with band energies (24 atoms, 36 k-points, bands at 5 k-points): 96 s on 32 vCPUs (AMD EPYC).", "r²SCAN single point with independent-particle optics, 2 runs (24 atoms, 32 k-points): 49 s (1 k-point for the optics, 35 empty bands) and 16 min (104 empty bands) on 4 vCPUs (AMD EPYC).", "Together these used 2.0 vCPU-hours."]}}